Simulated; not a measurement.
{"formula": "Ce2Co15Ga2", "space_group": "R-3m", "property": "relaxed structure and formation energy", "method": {"name": "r²SCAN", "program": "dft", "known_error": "On magnetic metals in our tests, it missed measured formation enthalpies by 0.08 eV per atom and volumes by 2% on average. Its competing phases and elements may have used any of our builds. Put on one zero, their energies agreed within 0.13 meV per atom in nine of ten, but about one magnetic run in fifty ended in another state."}, "notes": ["A learned potential took the relaxation's first steps, and DFT finished it. No distortion of lower symmetry was looked for, except any that an order of spins or orbitals brings, so the crystal may be unstable against one.", "The hull is built from a list of measured and predicted phases of these elements, in the same method. Most of those were relaxed by a learned potential and then loosely by DFT, which in a few left the potential's cell as it was.", "In our tests the cohesive energies of 22 transition metals missed by 0.4 eV per atom on average, and a compound carries its elements' errors in proportion.", "The states at the Fermi level are averaged over about 0.1 eV.", "A label such as Co1 counts that element's sites, in the structure's order.", "The formation energy is relative to fcc Ce, ferromagnetic fcc Co (lower in r²SCAN than its usual form) and α-Ga.", "Our list of phases has no other structure of this formula, so none was compared.", "r²SCAN leaves the 4f electron of trivalent Ce at the Fermi level, which can make an insulator a metal. A partly filled 4f shell has several states in r²SCAN, and a calculation can end in one that is up to 0.1 eV per atom above the lowest. r²SCAN puts the magnetic metals Cr, Fe and Co too low in energy beside many of their compounds, so one that has been made can seem unstable, most of all where that element is among its competing phases. In our tests, the formation energies of CoSb, Co₂P, Zr₂Co, HfCo₂, FeGe, FeSi and Cr₃Si lay about 0.1 to 0.2 eV per atom above measured ones, but those of Pt's alloys with Cr or Fe (CrPt₃, FePt, FePt₃ and Fe₃Pt) lay about as far below.", "r²SCAN can give a metal moments that are too large, or that the real one lacks, and can choose the wrong order.", "The moment on Ce is the spin alone, without the orbital moment, which opposes the spin and is usually larger."], "values": {"formation_energy_eV_per_atom": -0.071, "energy_above_hull_meV_per_atom": 94, "cohesive_energy_eV_per_atom": 4.52, "band_gap_eV": 0.0, "states_at_fermi_level_per_eV_per_atom": 0.71, "unenhanced_sommerfeld_coefficient_mJ_per_K2_per_mol_of_atoms": 1.68, "density_g_per_cm3": 8.74, "volume_Å3_per_atom": 13.03, "magnetic_order": "ferrimagnetic", "kind_of_order_is_decided_in_this_method": true, "net_moment_μB_per_formula_unit": 22.06, "dimensions_of_bonding": 3, "is_polar": false, "nearest_neighbours_Å": {"Co–Co": 2.38, "Co–Ga": 2.53, "Ce–Co": 2.86}, "neighbours": {"Ce": "18 Co at 2.86 to 3.34 Å, 1 Ga at 3.06 Å and 1 Ce at 3.57 Å", "Co1": "8 Co (4 at 2.39 and 4 at 2.43 Å), 2 Ga at 2.53 Å and 2 Ce at 3.34 Å [icosahedron]", "Co2": "8 Co at 2.38 to 2.59 Å, 2 Ga at 2.71 Å and 2 Ce at 3.02 Å [distorted icosahedron]", "Co3": "8 Co (4 at 2.43, 2 at 2.57 and 2 at 2.59 Å), 1 Ga at 2.62 Å and 3 Ce (1 at 2.86, 1 at 3.12 and 1 at 3.21 Å)", "Ga": "12 Co (3 at 2.53, 3 at 2.62 and 6 at 2.71 Å), 1 Ga at 2.60 Å and 1 Ce at 3.06 Å"}, "lowest_mixture_of_other_formulas": [{"formula": "Co", "share_of_atoms": 0.684}, {"formula": "CeCoGa", "space_group": "C2/m", "share_of_atoms": 0.316, "formation_energy_eV_per_atom": -0.522, "structure_is_from": "the Materials Project"}], "energy_above_that_mixture_meV_per_atom": 94}, "structure": {"cell": {"a": 8.357, "c": 12.283}, "sites": [["Ce", "6c", 0, 0, 0.3545], ["Co", "9d", 0.5, 0, 0.5], ["Co", "18f", 0.2847, 0, 0], ["Co", "18h", 0.1681, 0.8319, 0.1845], ["Ga", "6c", 0, 0, 0.1057]], "relaxed_in": "r²SCAN", "before_relaxation": {"source": "a calculated one from the Materials Project", "space_group": "R-3m", "cell": {"a": 8.411, "c": 12.315}, "sites": [["Ce", "6c", 0, 0, 0.3524], ["Co", "9d", 0.5, 0, 0.5], ["Co", "18f", 0.2892, 0, 0], ["Co", "18h", 0.1665, 0.8335, 0.1838], ["Ga", "6c", 0, 0, 0.1055]]}}, "notes_on_the_results": {"notes": ["The relaxed crystal is itself among the listed phases, one from the Materials Project, and the Materials Project or the COD lists a sample in its space group."]}, "run_times": {"relaxation_and_ground_state": ["r²SCAN single point (19 atoms, 50 k-points, spin-polarised): 73 s on 4 vCPUs (AMD EPYC).", "r²SCAN single point (19 atoms, 175 k-points, spin-polarised, light settings): 36 s on 16 vCPUs (AMD EPYC).", "r²SCAN relaxation, 2 runs (19 atoms, 175 k-points, spin-polarised): 31 s (5 steps) and 3.0 min (10 steps) on 16 vCPUs (AMD EPYC).", "r²SCAN single point (19 atoms, 175 k-points, light settings): 24 s on 4 vCPUs (AMD EPYC).", "r²SCAN single point, 82 runs (spin-polarised): from 13 s to 6.8 min (both of those: 19 atoms, 175 k-points, light settings) on 16 vCPUs (AMD EPYC), summing to 1.7 h.", "r²SCAN single point with band energies (19 atoms, 400 k-points, bands at 110 k-points, spin-polarised): 50 s on 16 vCPUs (AMD EPYC).", "Together these used 29 vCPU-hours."]}}